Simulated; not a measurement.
{"material": "amorphous SiO₂/largely crystalline HfO₂ with an oxide layer of Gd", "family": "dipole layers between amorphous silica and largely crystalline hafnia", "design": {"dopant": "Gd", "codopant": null, "share": 50}, "added_cations_1e14_per_cm2": {"Gd": 7.26}, "method": "Learned potentials made this structure. NEP89 quenched the two films, and PET-MAD relaxed them, and then, with every mass set to 25 u, melted the middle of the stack at 5000 K, held it at 3200 K for 4.5 ps, cooled it to 1400 K in 9 ps and then to 100 K, and relaxed it. r²SCAN in VASP at 420 eV (PAW, Γ point, dipole correction) then relaxed it for up to 12 steps, towards 0.12 eV/Å. Atoms tagged 0 stayed where the potentials put them, and those tagged 2 moved as one body. A threshold shift is the vacuum step of a blank, which is the same stack with a layer of HfO₂, less this stack's. The learned potential is poor for open 4f shells, so it melted Y in place of Gd, and only the DFT relaxation tells the two apart. There Gd is trivalent, with its 4f electrons held in the core, so their levels are left out of the gap. Our DFT code has no PAW file of Eu, Gd or Yb with 4f in the core, so VASP calculated these cells. The undoped ones are our DFT code's.", "check_against_measurements": "This method missed its check: for six elements, differences between mean shifts were 0.32 V off, where 0.25 was allowed and predicting no change gives 0.44. That supports a large change's direction, and not its size. The other quantities are unchecked. Measured with Gd alone, in other stacks: about −0.35 V from a cap of unknown dose, though +0.11 V without the gate's silicon overlayer (Caraveo-Frescas et al., Applied Physics Letters, 2012).", "limits": "There is no silicon channel, gate metal or fixed charge, and the layer was put at the interface by hand. The potentials have no explicit long-range electrostatics. PET-MAD's energies favour large dipoles more than r²SCAN's do, so it probably exaggerates differences between layers. The slab's free faces can set its gap. The melt's height is fixed by an assumed volume for each oxide, which the added thickness mostly repeats.", "note": "This is one small glass. Its step scatters from glass to glass by 0.6 to 1.2 V, depending on the layer, so only the mean of many is a prediction. A state's shares are of its weight inside VASP's PAW spheres, and another division would give other shares.", "zero_of_the_shifts": "The blank only adds HfO₂ to HfO₂, which should shift nothing, yet its vacuum step lies 0.26 ± 0.05 V from that of the stack with no layer, for an unknown cause. So the zero of these shifts is unsure by about that much, and those from the blank were mostly more negative than the measured ones.", "threshold_shift_of_all_cells_V": {"mean": -0.396, "standard_error": 0.07, "cells": 127, "mean_from_the_stack_with_no_layer": -0.132}, "r2SCAN": {"vacuum_step_hafnia_less_silica_eV": -0.924, "slab_gap_eV": 4.189, "highest_filled_state_shares": {"O": 0.98, "Si": 0.01, "Hf": 0.0, "Gd": 0.01}, "lowest_empty_state_shares": {"O": 0.14, "Si": 0.0, "Hf": 0.8, "Gd": 0.06}, "threshold_shift_V": 0.128, "largest_force_left_eV_per_angstrom": 0.105, "dopants": {"Gd": {"effective_coordination_number": 5.41, "oxygen_bond_angstrom": 2.302, "share_of_its_oxygens_on_Si": 0.31, "share_of_its_oxygens_on_Hf": 0.78}}, "Si_O_Si_bridges": 44, "oxygens_on_one_Si": 8, "O_O_bonds": 0}, "structure_from_the_learned_potentials": {"cell_angstrom": [10.5, 10.5, 29.0], "elements": "O Si O O Si O O O Si O O O Si Si O O Si O O Si Si Si O O O O O O O Si Si O O Si O Si Si O Si O O O O O O O Si O O Si O Si O Si O Si O O O Si O O O Si O O Si Si O O O O O O Hf O O Hf O Hf O Hf O O Hf O O O O O O Hf O O Hf Hf O O Hf O Hf O O O O O O Hf Hf Hf O Hf O Hf Hf O Hf O O O O Hf O O O Hf Hf O O Hf O O O Hf O O Hf O O O Hf O O O O O Gd O Gd Gd Gd O Gd O O Gd O O O O O Gd O Gd", "tags": "11101001111001111000000001101101110011010000100011111010011010010000101122212222121121212211212111112211211111222112112211221221122212111222122111111111111111111111", "positions_angstrom": [[1.51, 7.88, 9.922], [0.598, 8.632, 11.071], [5.988, 6.179, 9.036], [5.727, 4.44, 7.266], [4.426, 7.905, 11.771], [9.86, 3.636, 5.867], [4.069, 10.345, 7.605], [7.548, 8.407, 10.66], [1.125, 1.113, 11.638], [7.034, 3.958, 9.68], [7.765, 10.231, 12.915], [3.89, 1.062, 5.263], [5.192, 7.603, 6.051], [5.657, 2.136, 10.917], [0.76, 4.437, 12.618], [3.138, 5.891, 9.162], [1.582, 6.388, 9.27], [2.062, 2.992, 5.615], [9.553, 6.292, 6.025], [6.739, 4.906, 8.424], [4.602, 10.347, 6.06], [10.162, 10.208, 6.493], [0.714, 2.523, 7.803], [4.682, 3.587, 5.179], [3.867, 2.398, 7.521], [0.499, 7.739, 12.37], [2.669, 1.415, 12.118], [0.279, 1.008, 5.695], [8.8, 2.056, 9.042], [8.554, 8.71, 9.37], [3.622, 2.554, 5.902], [0.694, 5.403, 10.195], [4.768, 3.381, 11.344], [7.398, 8.784, 12.243], [6.201, 0.14, 6.228], [4.479, 6.776, 8.894], [10.225, 4.926, 11.406], [0.675, 1.616, 10.181], [4.22, 1.172, 8.547], [3.352, 0.597, 9.826], [7.399, 4.626, 5.291], [4.439, 8.884, 5.353], [8.222, 4.952, 7.738], [5.248, 6.187, 5.256], [5.568, 1.689, 9.322], [1.017, 6.368, 7.732], [5.783, 4.693, 5.674], [9.318, 7.638, 8.36], [9.122, 5.816, 12.084], [0.564, 3.15, 13.649], [3.571, 9.289, 11.982], [3.67, 0.308, 11.411], [9.692, 3.186, 14.512], [8.778, 4.847, 6.191], [5.176, 0.804, 11.758], [7.301, 9.563, 6.73], [8.658, 9.953, 5.952], [0.215, 1.807, 12.765], [4.076, 6.57, 12.647], [10.303, 7.266, 7.116], [7.283, 2.191, 11.352], [10.142, 0.188, 8.047], [4.367, 7.405, 7.421], [8.184, 2.972, 10.213], [7.586, 9.566, 8.333], [0.325, 8.695, 6.462], [10.347, 1.604, 8.814], [0.586, 2.57, 6.187], [9.463, 3.588, 10.916], [6.732, 8.081, 6.328], [9.788, 9.231, 10.279], [4.519, 7.797, 10.167], [8.713, 9.576, 21.807], [5.214, 6.854, 22.006], [1.715, 8.328, 23.392], [6.556, 8.607, 15.857], [3.456, 1.932, 23.816], [10.461, 0.491, 22.286], [5.207, 4.324, 21.809], [10.461, 5.74, 22.293], [9.803, 0.063, 15.269], [5.216, 8.327, 23.396], [3.517, 5.941, 20.262], [7.732, 3.021, 16.159], [6.962, 0.49, 22.293], [4.097, 5.011, 15.244], [6.96, 1.929, 23.821], [10.379, 5.5, 20.222], [10.464, 9.623, 23.759], [1.712, 6.853, 22.004], [8.75, 0.176, 17.945], [8.671, 4.667, 19.649], [1.71, 1.604, 22.0], [1.55, 9.93, 17.711], [8.708, 3.076, 23.397], [1.906, 9.456, 19.634], [3.38, 0.22, 20.198], [5.959, 3.646, 18.062], [5.815, 3.959, 15.903], [8.922, 3.012, 18.68], [1.708, 3.075, 23.393], [6.967, 9.623, 23.769], [10.182, 5.426, 15.627], [8.761, 5.501, 17.794], [3.463, 7.183, 23.816], [6.79, 8.504, 19.209], [0.864, 4.837, 17.771], [4.997, 4.942, 19.26], [9.568, 3.829, 16.609], [1.782, 5.228, 19.551], [10.46, 1.928, 23.817], [3.462, 5.74, 22.291], [8.713, 6.854, 22.005], [5.275, 9.789, 19.632], [0.001, 0.451, 17.027], [8.711, 1.606, 22.004], [8.166, 9.426, 14.944], [7.034, 0.451, 20.137], [3.466, 9.626, 23.767], [10.465, 7.181, 23.82], [0.042, 10.329, 20.069], [8.654, 9.497, 19.628], [5.219, 9.574, 21.811], [5.212, 1.602, 22.007], [3.753, 8.666, 18.88], [8.715, 8.327, 23.394], [6.961, 5.739, 22.294], [4.003, 8.554, 15.795], [1.658, 7.159, 16.195], [3.461, 0.49, 22.29], [6.951, 4.372, 23.77], [1.718, 9.575, 21.806], [3.206, 4.004, 18.674], [5.208, 3.078, 23.395], [1.606, 7.216, 18.824], [9.209, 7.88, 15.942], [3.249, 7.541, 17.314], [8.702, 4.326, 21.812], [6.966, 7.18, 23.821], [1.708, 4.324, 21.81], [0.036, 6.797, 17.245], [10.454, 4.372, 23.767], [3.457, 4.375, 23.767], [6.885, 5.493, 20.062], [1.173, 10.036, 11.612], [6.652, 5.798, 15.738], [5.281, 7.083, 14.663], [5.834, 8.323, 12.564], [7.159, 1.758, 18.1], [4.956, 0.12, 15.945], [3.88, 4.113, 13.153], [9.369, 7.98, 18.597], [7.313, 7.21, 17.418], [6.954, 0.62, 15.291], [8.118, 7.92, 13.451], [2.566, 3.508, 16.539], [4.35, 2.321, 16.103], [4.842, 6.315, 17.809], [0.546, 2.339, 16.82], [5.963, 3.347, 13.974], [2.009, 3.186, 14.366], [9.917, 6.714, 13.871], [5.44, 0.355, 17.967], [7.76, 2.057, 13.877]]}, "structure_after_r2SCAN": {"cell_angstrom": [10.5, 10.5, 29.0], "elements": "O Si O O Si O O O Si O O O Si Si O O Si O O Si Si Si O O O O O O O Si Si O O Si O Si Si O Si O O O O O O O Si O O Si O Si O Si O Si O O O Si O O O Si O O Si Si O O O O O O Hf O O Hf O Hf O Hf O O Hf O O O O O O Hf O O Hf Hf O O Hf O Hf O O O O O O Hf Hf Hf O Hf O Hf Hf O Hf O O O O Hf O O O Hf Hf O O Hf O O O Hf O O Hf O O O Hf O O O O O Gd O Gd Gd Gd O Gd O O Gd O O O O O Gd O Gd", "tags": "11101001111001111000000001101101110011010000100011111010011010010000101122212222121121212211212111112211211111222112112211221221122212111222122111111111111111111111", "positions_angstrom": [[1.527, 7.89, 9.843], [0.644, 8.61, 11.029], [5.989, 6.179, 9.044], [5.727, 4.44, 7.266], [4.36, 7.914, 11.693], [9.86, 3.636, 5.867], [4.069, 10.345, 7.605], [7.476, 8.479, 10.625], [1.085, 1.116, 11.612], [6.997, 3.926, 9.649], [7.519, 10.302, 12.901], [3.89, 1.062, 5.263], [5.192, 7.603, 6.051], [5.626, 2.127, 10.857], [0.648, 4.473, 12.583], [3.156, 5.869, 9.163], [1.602, 6.377, 9.248], [2.062, 2.992, 5.615], [9.553, 6.292, 6.025], [6.739, 4.906, 8.424], [4.602, 10.347, 6.06], [10.162, 10.208, 6.493], [0.714, 2.523, 7.803], [4.682, 3.587, 5.179], [3.867, 2.398, 7.521], [0.72, 7.712, 12.321], [2.622, 1.433, 12.114], [0.279, 1.008, 5.695], [8.802, 2.052, 9.05], [8.537, 8.699, 9.374], [3.622, 2.554, 5.902], [0.717, 5.373, 10.145], [4.687, 3.368, 11.148], [7.298, 8.831, 12.206], [6.201, 0.14, 6.228], [4.479, 6.776, 8.894], [10.183, 5.003, 11.336], [0.688, 1.658, 10.159], [4.22, 1.172, 8.547], [3.317, 0.644, 9.812], [7.399, 4.626, 5.291], [4.439, 8.884, 5.353], [8.222, 4.952, 7.738], [5.248, 6.187, 5.256], [5.605, 1.6, 9.287], [1.017, 6.368, 7.732], [5.783, 4.693, 5.674], [9.318, 7.638, 8.36], [9.136, 6.02, 11.908], [0.44, 3.148, 13.559], [3.543, 9.315, 11.947], [3.625, 0.334, 11.387], [9.583, 3.17, 14.419], [8.778, 4.847, 6.191], [5.122, 0.837, 11.756], [7.301, 9.563, 6.73], [8.658, 9.953, 5.952], [0.109, 1.805, 12.672], [3.927, 6.564, 12.485], [10.303, 7.266, 7.116], [7.241, 2.177, 11.309], [10.142, 0.188, 8.047], [4.367, 7.405, 7.421], [8.158, 2.97, 10.199], [7.586, 9.566, 8.333], [0.325, 8.695, 6.462], [10.347, 1.604, 8.814], [0.586, 2.57, 6.187], [9.38, 3.661, 10.916], [6.732, 8.081, 6.328], [9.773, 9.163, 10.314], [4.493, 7.869, 10.092], [8.44, 9.742, 21.505], [4.941, 7.019, 21.705], [1.441, 8.493, 23.09], [6.327, 8.66, 15.671], [3.182, 2.097, 23.514], [10.187, 0.656, 21.984], [4.934, 4.489, 21.508], [10.187, 5.905, 21.991], [9.685, 0.095, 15.149], [4.943, 8.492, 23.095], [3.246, 6.057, 19.987], [7.56, 3.136, 15.929], [6.688, 0.655, 21.992], [3.911, 4.998, 15.049], [6.686, 2.094, 23.519], [10.096, 5.56, 19.938], [10.191, 9.788, 23.458], [1.438, 7.018, 21.702], [8.47, 0.139, 17.642], [8.381, 4.692, 19.396], [1.437, 1.769, 21.698], [1.409, 9.824, 17.438], [8.435, 3.241, 23.095], [1.686, 9.542, 19.423], [3.106, 0.368, 19.909], [5.755, 3.816, 17.813], [5.655, 4.024, 15.677], [8.67, 3.034, 18.443], [1.435, 3.241, 23.092], [6.694, 9.788, 23.468], [9.959, 5.44, 15.486], [8.564, 5.53, 17.586], [3.19, 7.349, 23.514], [6.523, 8.61, 19.017], [0.656, 4.826, 17.577], [4.726, 5.086, 18.982], [9.419, 3.835, 16.465], [1.527, 5.265, 19.334], [10.187, 2.094, 23.515], [3.188, 5.906, 21.989], [8.44, 7.019, 21.704], [4.998, 9.876, 19.372], [-0.175, 0.432, 16.93], [8.437, 1.772, 21.702], [8.011, 9.474, 14.909], [6.746, 0.567, 19.851], [3.193, 9.791, 23.466], [10.192, 7.346, 23.519], [-0.201, 10.47, 19.683], [8.366, 9.58, 19.372], [4.946, 9.739, 21.509], [4.938, 1.768, 21.705], [3.477, 8.675, 18.799], [8.442, 8.492, 23.092], [6.688, 5.904, 21.993], [3.704, 8.659, 15.587], [1.34, 7.216, 15.959], [3.188, 0.655, 21.988], [6.678, 4.537, 23.469], [1.444, 9.74, 21.505], [3.005, 4.042, 18.54], [4.935, 3.243, 23.094], [1.312, 7.248, 18.592], [8.999, 7.941, 15.878], [2.867, 7.744, 17.102], [8.429, 4.491, 21.511], [6.692, 7.345, 23.52], [1.435, 4.49, 21.508], [-0.232, 6.818, 17.127], [10.18, 4.537, 23.465], [3.184, 4.54, 23.466], [6.629, 5.641, 19.764], [1.176, 10.047, 11.53], [6.455, 5.849, 15.549], [4.972, 7.086, 14.58], [5.769, 8.253, 12.514], [6.869, 1.763, 17.703], [4.752, 0.157, 15.607], [3.715, 4.108, 12.956], [9.099, 8.007, 18.478], [7.051, 7.235, 17.282], [6.856, 0.708, 15.323], [8.16, 8.054, 13.359], [2.427, 3.499, 16.408], [4.27, 2.371, 15.938], [4.471, 6.456, 17.51], [0.378, 2.3, 16.715], [5.797, 3.366, 13.77], [1.89, 3.128, 14.243], [9.953, 6.839, 13.811], [5.126, 0.335, 17.675], [7.638, 2.08, 13.767]]}, "run_times": ["melt and quench of 2 cells with the learned potential PET-MAD, 64 runs (164 atoms): 2,354 to 4,982 s each on 4 vCPUs (AMD EPYC, Intel Xeon).", "r²SCAN relaxation in VASP, 128 runs (164 atoms): 1,077 to 14,718 s each on 16 vCPUs (AMD EPYC, Intel Xeon).", "HSE06 single point in VASP, 4 runs (164 atoms): 1,086 to 1,858 s each on 16 vCPUs (AMD EPYC)."]}